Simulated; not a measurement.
{"formula": "Ba2InSe4", "space_group": "P-1", "property": "relaxed structure and formation energy", "method": {"name": "r²SCAN+rVV10", "program": "dft"}, "notes": ["A learned potential took the relaxation's first steps, and DFT finished it. No distortion of lower symmetry was looked for, except any that an order of spins or orbitals brings, so the crystal may be unstable against one.", "The hull is built from a list of measured and predicted phases of these elements, in the same method. Most of those were relaxed by a learned potential and then loosely by DFT, which in a few left the potential's cell as it was.", "A label such as Ba1 counts that element's sites, in the structure's order.", "The formation energy is relative to bcc Ba, fcc In and trigonal Se.", "Our list of phases has no other structure of this formula, so none was compared.", "The gap in r²SCAN+rVV10 is typically 20 to 30% too narrow, by our tests."], "values": {"formation_energy_eV_per_atom": -1.668, "energy_above_hull_meV_per_atom": 2, "cohesive_energy_eV_per_atom": 4.23, "band_gap_eV": 1.37, "gap_is_direct": true, "least_direct_gap_eV": 1.37, "density_g_per_cm3": 5.3, "volume_Å3_per_atom": 31.57, "magnetic_order": "none", "dimensions_of_bonding": 3, "is_polar": false, "nearest_neighbours_Å": {"Se–Se": 2.39, "In–Se": 2.52, "Ba–Se": 3.23}, "neighbours": {"Ba1": "8 Se at 3.23 to 3.60 Å", "Ba2": "8 Se (7 at 3.26 to 3.47 and 1 at 4.08 Å) and 1 In at 3.93 Å [2 more Se at 4.81 to 4.89 Å]", "Ba3": "9 Se at 3.26 to 3.50 Å", "Ba4": "8 Se at 3.30 to 3.56 Å [BaSe₈ triangular dodecahedron]", "In1 and In2": "4 Se at 2.52 to 2.67 Å [InSe₄, with angles of 97 to 136°]", "Se1 and Se8": "1 Se at 2.39 Å and 5 Ba at 3.26 to 3.56 Å", "Se2 and Se5": "1 In at 2.52 to 2.55 Å and 4 Ba at 3.23 to 3.50 Å", "Se3": "2 In at 2.57 and 2.62 Å (105° apart) and 2 Ba at 3.29 and 3.33 Å", "Se4": "1 In at 2.54 Å and 5 Ba (4 at 3.30 to 3.51 and 1 at 4.08 Å)", "Se6": "1 In at 2.62 Å and 5 Ba at 3.27 to 3.60 Å", "Se7": "2 In at 2.61 and 2.67 Å (107° apart) and 3 Ba (1 at 3.26, 1 at 3.41 and 1 at 3.47 Å)"}, "shortest_distances_of_other_pairs_Å": {"Ba–In": 3.88}, "lowest_mixture_of_other_formulas": [{"formula": "Ba2In2Se5", "space_group": "Pbca", "share_of_atoms": 0.643, "formation_energy_eV_per_atom": -1.519, "structure_is_from": "the Materials Project"}, {"formula": "BaSe", "space_group": "Fm-3m", "share_of_atoms": 0.214, "formation_energy_eV_per_atom": -2.395, "structure_is_from": "the Materials Project"}, {"formula": "BaSe3", "space_group": "P-42_1m", "share_of_atoms": 0.143, "formation_energy_eV_per_atom": -1.266, "structure_is_from": "the Materials Project"}], "energy_above_that_mixture_meV_per_atom": 2}, "structure": {"cell": {"a": 6.481, "b": 10.433, "c": 13.506, "alpha": 104.48, "beta": 90.32, "gamma": 91.04}, "sites": [["Ba", "2i", 0.2386, 0.0791, 0.379], ["Ba", "2i", 0.2549, 0.433, 0.1101], ["Ba", "2i", 0.2554, 0.6219, 0.4769], ["Ba", "2i", 0.2583, 0.8925, 0.85], ["In", "2i", 0.1586, 0.8032, 0.1082], ["In", "2i", 0.3278, 0.206, 0.6971], ["Se", "2i", 0.0641, 0.3522, 0.312], ["Se", "2i", 0.2396, 0.3372, 0.5699], ["Se", "2i", 0.2447, 0.2198, 0.8852], ["Se", "2i", 0.2434, 0.0433, 0.1133], ["Se", "2i", 0.2467, 0.6266, 0.9466], ["Se", "2i", 0.2627, 0.9556, 0.6051], ["Se", "2i", 0.2672, 0.7455, 0.2781], ["Se", "2i", 0.4329, 0.3512, 0.3115]], "relaxed_in": "r²SCAN+rVV10", "before_relaxation": {"source": "a guess, made by putting other elements into another crystal's structure, and relaxing or resizing it with learned potentials", "space_group": "P-1", "cell": {"a": 6.538, "b": 10.534, "c": 13.593, "alpha": 104.15, "beta": 90.42, "gamma": 91.09}, "sites": [["Ba", "2i", 0.2367, 0.0772, 0.3789], ["Ba", "2i", 0.2549, 0.4304, 0.1085], ["Ba", "2i", 0.2565, 0.6198, 0.4765], ["Ba", "2i", 0.2585, 0.8932, 0.8504], ["In", "2i", 0.1621, 0.8025, 0.1098], ["In", "2i", 0.3252, 0.2043, 0.6964], ["Se", "2i", 0.0661, 0.3507, 0.311], ["Se", "2i", 0.2369, 0.3321, 0.5676], ["Se", "2i", 0.2383, 0.2191, 0.8838], ["Se", "2i", 0.2452, 0.0401, 0.1131], ["Se", "2i", 0.2463, 0.628, 0.949], ["Se", "2i", 0.2638, 0.9551, 0.6077], ["Se", "2i", 0.2755, 0.7435, 0.2779], ["Se", "2i", 0.4315, 0.3494, 0.3111]]}}, "notes_on_the_results": {"notes": ["Through its 8 to 9 Se, each Ba shares faces with 4 to 7 Ba, edges with 1 to 3 Ba and 1 to 3 In, and corners with 5 to 7 Ba and 1 to 4 In. Through its 4 Se, In1 shares edges with 5 Ba, and corners with 4 Ba and 2 In (In–Se–In 105 to 107°). Through its 4 Se, In2 shares edges with 4 Ba, and corners with 6 Ba and 2 In (In–Se–In 105 to 107°).", "The relaxed crystal is itself among the listed phases, one built by analogy with a form of Ba₂InS₄.", "No moments survive from a start with parallel spins.", "The band gap is direct, at the zone-boundary point k = (0.5, 0, 0). The valence bands are as high at the zone-boundary point k = (0.5, 0, −0.5), to within 0.01 eV. Here k is in the reciprocal axes of the conventional cell."], "on_the_method": {"known_error": "On compounds with a large volume per atom in our tests, it missed measured formation enthalpies by 0.06 eV per atom and volumes by 1.7% on average. Its competing phases and elements may have used any of our builds. Put on one zero, their energies agreed within 0.13 meV per atom in nine of ten, but about one magnetic run in fifty ended in another state."}}, "run_times": {"relaxation_and_ground_state": ["The learned potential PET-MAD, first guess at the structure, which DFT may not use (28 atoms): 14 s on 4 vCPUs (AMD EPYC).", "r²SCAN+rVV10 single point, 2 runs (28 atoms): 18 s (12 k-points, spin-polarised) and 23 s (48 k-points) on 16 vCPUs (AMD EPYC).", "r²SCAN+rVV10 relaxation (28 atoms, 12 k-points, 7 steps): 20 s on 16 vCPUs (AMD EPYC).", "r²SCAN+rVV10 single point with band energies, 2 runs (28 atoms, 12 k-points): 24 s (bands at 29 k-points) and 59 s (bands at 87 k-points) on 16 vCPUs (AMD EPYC).", "Together these used 39 vCPU-minutes."]}}